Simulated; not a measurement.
{"formula": "RhAs2", "space_group": "P2_1/c", "property": "infrared spectrum", "method": {"name": "r²SCAN, from the harmonic vibrations at Γ and the Born charges", "program": "our DFT code", "known_error": "In our tests of r²SCAN on 200 measured infrared and Raman lines of 41 crystals, half of the frequencies were within 1.6% and nine in ten within 7%, soft ones worst, but no intensity was compared with a measurement."}, "notes": ["By symmetry, the optical modes are 9Ag + 9Bg, seen in Raman spectra alone; and 8Au + 7Bu, seen in infrared spectra alone.", "Only a few kinds of bond are examined in naming a mode's motion, so it may also stretch others.", "The lines are at their harmonic, transverse frequencies. Stability away from Γ wasn't calculated. Intensities are areas, averaged over directions and for a mole of the formula as it's written. A relative one has the largest as 100, and is null where symmetry forbids the line. Brackets give the direction of the field that is absorbed. Only the main shares of the kinetic energy are given."], "caution": "The crystal's structure or ground state is in some doubt; see the notes after the results.", "values": {"infrared_active_lines": 15, "strongest_line_cm-1": 236, "its_intensity_km_per_mol": 390, "total_intensity_km_per_mol": 1186, "highest_polar_longitudinal_frequency_cm-1": 298, "lines": [{"frequency_cm-1": 103, "symmetry": "Bg", "relative_intensity": null, "raman_active": true, "kinetic_energy": "As 74%, Rh 26%"}, {"frequency_cm-1": 104, "symmetry": "Ag", "relative_intensity": null, "raman_active": true, "kinetic_energy": "As 76%, Rh 24%"}, {"frequency_cm-1": 132, "symmetry": "Bg", "relative_intensity": null, "raman_active": true, "kinetic_energy": "As 59%, Rh 41%"}, {"frequency_cm-1": 134, "symmetry": "Au (∥ b)", "relative_intensity": 0, "raman_active": false, "kinetic_energy": "As 61%, Rh 39%"}, {"frequency_cm-1": 135, "symmetry": "Ag", "relative_intensity": null, "raman_active": true, "kinetic_energy": "As 60%, Rh 40%"}, {"frequency_cm-1": 139, "symmetry": "Au (∥ b)", "relative_intensity": 14, "raman_active": false, "kinetic_energy": "As 75%, Rh 25%"}, {"frequency_cm-1": 166, "symmetry": "Ag", "relative_intensity": null, "raman_active": true, "kinetic_energy": "As 99%"}, {"frequency_cm-1": 178, "symmetry": "Bg", "relative_intensity": null, "raman_active": true, "kinetic_energy": "As 97%"}, {"frequency_cm-1": 179, "symmetry": "Bu (⊥ b)", "relative_intensity": 16, "raman_active": false, "kinetic_energy": "As 74%, Rh 26%"}, {"frequency_cm-1": 185, "symmetry": "Ag", "relative_intensity": null, "raman_active": true, "kinetic_energy": "As 68%, Rh 32%"}, {"frequency_cm-1": 187, "symmetry": "Au (∥ b)", "relative_intensity": 1, "raman_active": false, "kinetic_energy": "As 65%, Rh 35%"}, {"frequency_cm-1": 188, "symmetry": "Bg", "relative_intensity": null, "raman_active": true, "kinetic_energy": "As 73%, Rh 27%"}, {"frequency_cm-1": 207, "symmetry": "Bu (⊥ b)", "relative_intensity": 22, "raman_active": false, "kinetic_energy": "Rh 75%, As 25%", "motion": "stretches Rh–As"}, {"frequency_cm-1": 209, "symmetry": "Au (∥ b)", "relative_intensity": 1, "raman_active": false, "kinetic_energy": "Rh 61%, As 39%", "motion": "stretches Rh–As"}, {"frequency_cm-1": 210, "symmetry": "Bu (⊥ b)", "relative_intensity": 0, "raman_active": false, "kinetic_energy": "As 94%"}, {"frequency_cm-1": 218, "symmetry": "Ag", "relative_intensity": null, "raman_active": true, "kinetic_energy": "Rh 79%, As 21%", "motion": "stretches Rh–As"}, {"frequency_cm-1": 222, "symmetry": "Au (∥ b)", "relative_intensity": 11, "raman_active": false, "kinetic_energy": "As 61%, Rh 39%", "motion": "stretches Rh–As"}, {"frequency_cm-1": 223, "symmetry": "Bg", "relative_intensity": null, "raman_active": true, "kinetic_energy": "Rh 81%, As 19%", "motion": "stretches Rh–As"}, {"frequency_cm-1": 223, "symmetry": "Bu (⊥ b)", "relative_intensity": 38, "raman_active": false, "kinetic_energy": "As 70%, Rh 30%", "motion": "stretches Rh–As"}, {"frequency_cm-1": 230, "symmetry": "Ag", "relative_intensity": null, "raman_active": true, "kinetic_energy": "As 77%, Rh 23%", "motion": "stretches Rh–As"}, {"frequency_cm-1": 236, "symmetry": "Bu (⊥ b)", "relative_intensity": 100, "raman_active": false, "kinetic_energy": "Rh 53%, As 47%", "motion": "stretches Rh–As"}, {"frequency_cm-1": 238, "symmetry": "Bg", "relative_intensity": null, "raman_active": true, "kinetic_energy": "Rh 59%, As 41%", "motion": "stretches Rh–As"}, {"frequency_cm-1": 240, "symmetry": "Ag", "relative_intensity": null, "raman_active": true, "kinetic_energy": "Rh 51%, As 49%", "motion": "stretches Rh–As"}, {"frequency_cm-1": 241, "symmetry": "Au (∥ b)", "relative_intensity": 19, "raman_active": false, "kinetic_energy": "As 80%, Rh 20%", "motion": "stretches Rh–As"}, {"frequency_cm-1": 251, "symmetry": "Bg", "relative_intensity": null, "raman_active": true, "kinetic_energy": "Rh 53%, As 47%", "motion": "stretches Rh–As"}, {"frequency_cm-1": 254, "symmetry": "Ag", "relative_intensity": null, "raman_active": true, "kinetic_energy": "As 92%", "motion": "stretches As–As"}, {"frequency_cm-1": 254, "symmetry": "Bu (⊥ b)", "relative_intensity": 5, "raman_active": false, "kinetic_energy": "As 98%", "motion": "stretches As–As"}, {"frequency_cm-1": 255, "symmetry": "Au (∥ b)", "relative_intensity": 3, "raman_active": false, "kinetic_energy": "As 95%", "motion": "stretches As–As"}, {"frequency_cm-1": 272, "symmetry": "Bg", "relative_intensity": null, "raman_active": true, "kinetic_energy": "As 99%", "motion": "stretches As–As"}, {"frequency_cm-1": 274, "symmetry": "Ag", "relative_intensity": null, "raman_active": true, "kinetic_energy": "As 59%, Rh 41%", "motion": "stretches Rh–As"}, {"frequency_cm-1": 284, "symmetry": "Bu (⊥ b)", "relative_intensity": 45, "raman_active": false, "kinetic_energy": "As 73%, Rh 27%", "motion": "stretches Rh–As"}, {"frequency_cm-1": 289, "symmetry": "Au (∥ b)", "relative_intensity": 29, "raman_active": false, "kinetic_energy": "As 65%, Rh 35%", "motion": "stretches Rh–As"}, {"frequency_cm-1": 295, "symmetry": "Bg", "relative_intensity": null, "raman_active": true, "kinetic_energy": "As 92%", "motion": "stretches Rh–As"}]}, "structure": {"cell": {"a": 6.092, "b": 6.106, "c": 6.178, "beta": 114.17}, "sites": [["Rh", "4e", 0.2278, 0.0009, 0.2114], ["As", "4e", 0.1614, 0.1291, 0.8182], ["As", "4e", 0.3434, 0.6274, 0.1311]], "relaxed_in": "r²SCAN", "starting_structure": "a calculated one from the Materials Project"}, "ground_state": {"method": "r²SCAN", "program": "our DFT code", "energy_above_hull_meV_per_atom": 0, "magnetic_order": "none"}, "notes_on_the_results": {"notes": ["The Born charges, as means over directions and each element's atoms, are −4.86 for Rh and 2.43 for As. A line's dipole needn't follow from the mean Born charges, since their principal values run from −5.68 to −3.87 for Rh and from 1.26 to 3.10 for As.", "The remaining notes are on the crystal's structure and ground state.", "An estimate puts this formula's other structure higher. It rests on a stored DFT result in ABINIT's r²SCAN, shifted by a fit to the scale of our DFT code's r²SCAN. Only the shift depends on a structure that a learned potential relaxed.", "In r²SCAN, a gap as narrow as this crystal's is often half the real one, or less."]}, "run_times": {"this_property": ["Our DFT code, r²SCAN DFPT Γ-point phonons, permittivity and Born charges with their ground state (12 atoms, 180 k-points, further k-points of its own for the field's response): 12 s on one H100 GPU."]}}